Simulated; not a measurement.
{"formula": "CaGe2", "space_group": "R-3m", "property": "orbital make-up of the electronic states", "method": {"name": "r²SCAN, with Löwdin's projections of the states", "program": "our DFT code", "known_error": "In our tests on 61 crystals, our DFT code and VASP agreed within 0.05 eV on a centre and 1 point on a share nine times in ten, but another choice of orbitals often changes a share by 10 to 60% of itself, and typically moves a centre by 0.1 eV, or by 0.3 for an early metal's d and 0.7 for a metal's p."}, "notes": ["Our DFT code projects the states on free atoms' orbitals, made orthogonal by Löwdin's method, and our own script averages over energy, so counts and shares are approximate.", "A shell's centre is the mean energy of the middle 80% of its filled states, over all its element's atoms, and its marks are the means around their 10% and 90% points. Its count includes its share of the bonds, so a formally empty shell has one too.", "Energies are from the Fermi level, and states are counted down to −17 eV. A shell may have gaps between its marks, so its centre is a mean and needn't be a level. Weight in a distant band can pull a mark far out, and the centre too.", "Densities of states are of both spins, and are converged to about 5%, except beside narrow peaks and in dips. Those at the Fermi level are averaged over about 0.1 eV, so beside a steep edge they take in its tail.", "The rest of the states lies in shells that aren't named, such as most elements' outer s, or in no orbital, as between the atoms. Most metals' empty p shells aren't projected on, so their neighbours' counts and shares take in part of that weight.", "The empty d shell of Ca is projected on for the shares, and not for the counts.", "The d shell of Ca is wide enough to take in part of the neighbours' states, so its weight at the Fermi level can be too high."], "values": {"filled_shells": {"Ge 4s": {"electrons_per_atom": 1.5, "centre_eV": -8.95, "lower_mark_eV": -11.7, "upper_mark_eV": -4.7}, "Ge 4p": {"electrons_per_atom": 3.1, "centre_eV": -3.27, "lower_mark_eV": -8.1, "upper_mark_eV": -1.5}}, "states_at_the_fermi_level_per_eV_per_atom": 0.15, "mean_states_per_eV_per_atom_in_ranges_from_the_fermi_level": {"−1.5 to 0 eV": 0.16, "−0.3 to 0 eV": 0.066, "0 to 0.3 eV": 0.25, "0 to 1.5 eV": 0.46}, "shares_at_the_fermi_level_percent": {"Ca 3d": 51, "Ge 4p": 29, "Ge 4s": 7, "the rest": 13}, "states_at_the_fermi_level_per_eV_per_atom_of_its_element": {"Ca 3d": 0.22, "Ge 4s": 0.016, "Ge 4p": 0.063}}, "structure": {"cell": {"a": 3.974, "c": 15.719}, "sites": [["Ca", "3a", 0, 0, 0], ["Ge", "6c", 0, 0, 0.2015]], "relaxed_in": "r²SCAN", "starting_structure": "a calculated one from the Materials Project"}, "ground_state": {"method": "r²SCAN", "program": "our DFT code", "energy_above_hull_meV_per_atom": 0, "magnetic_order": "none"}, "notes_on_the_results": {"notes": ["Within 1.5 eV of the Fermi level the density of states, per eV and atom and averaged over about 0.1 eV, is highest (0.57) at +1.25 eV. Within 1.5 eV of the Fermi level it is lowest (0.041) at −0.25 eV."]}, "run_times": {"this_property": ["Our DFT code, r²SCAN single point with density of states, 2 runs (3 atoms, 11×11×11 k-mesh, 20×20×20 k-mesh for the density of states): 18 s each on 4 vCPUs (AMD EPYC).", "Of these, the runs added for the analysis of the shells used 72 vCPU-seconds.", "Of these, the runs added for the analysis of the Fermi level used 72 vCPU-seconds."]}}